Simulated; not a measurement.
{"formula": "NaPbF5", "space_group": "C2/c", "property": "effective masses", "method": {"name": "r²SCAN without spin–orbit coupling or phonons, as the bare bands' conductivity masses, averaged over each edge's carriers at 300 K", "program": "The DFT code and BoltzTraP2 26.3.1", "known_error": "We have no test on bands as narrow as its holes', whose masses depend strongly on the functional, and whose real carriers often hop as small polarons, while in our tests the electrons' masses of 12 semiconductors were 8% off HSE06's."}, "notes": ["A carrier's mass is the harmonic mean over directions.", "The distance to the next band is the least at one k-point, among the states within 0.1 eV of the edge.", "Coordinates of k are in the reciprocal axes of the conventional cell.", "The remaining notes are on the crystal's structure and ground state.", "The gap of a halide in r²SCAN is typically 25 to 35% too narrow, by our tests."], "caution": "Some of these results are doubtful; see the notes after them.", "structure": {"cell": {"a": 9.392, "b": 6.693, "c": 8.294, "beta": 116.49}, "sites": [["Na", "4e", 0, 0.4736, 0.25], ["Pb", "4a", 0, 0, 0], ["F", "4e", 0, 0.1001, 0.25], ["F", "8f", 0.0336, 0.2952, 0.9663], ["F", "8f", 0.2374, 0.0485, 0.6326]], "relaxed_in": "r²SCAN", "starting_structure": "a calculated one from the Alexandria database"}, "values": {"electron_mass_mₑ": 0.93, "electron_masses_by_direction_mₑ": {"along c": 0.83, "along b": 0.93, "normal to the bc plane": 1.1}, "electron_density_of_states_mass_mₑ": 0.91, "effective_density_of_conduction_states_at_300_K_per_cm3": 2.2e+19, "conduction_bottom_at": "Γ", "distance_to_the_next_conduction_band_eV": 1.33, "hole_mass_mₑ": 11, "hole_masses_by_direction_mₑ": {"at 8° from a": 6.2, "along b": 10, "at 8° from the normal to the ab plane": 44}, "hole_density_of_states_mass_mₑ": 10, "effective_density_of_valence_states_at_300_K_per_cm3": 8.3e+20, "valence_top_at": "Γ", "distance_to_the_next_valence_band_eV": 0.0}, "ground_state": {"method": "r²SCAN", "program": "dft", "energy_above_hull_meV_per_atom": 21, "magnetic_order": "none"}, "notes_on_the_results": {"notes": ["HSE06 puts the valence top at zone-boundary point k = (0.5, 0.5, 0), so the holes' masses may differ from these."]}, "run_times": {"this_property": ["r²SCAN single point with band energies, 5 runs (14 atoms, 48 k-points): from 6 s (bands at 72 k-points) to 14 s (bands at 320 k-points) on 16 vCPUs, summing to 48 s.", "BoltzTraP2, band interpolation and Boltzmann transport (14 atoms, 10 bands, 469 irreducible k-points): 10 s on 4 vCPUs (AMD EPYC).", "Together these used 13 vCPU-minutes."]}}